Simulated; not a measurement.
{"formula": "LiSrGe2", "space_group": "Pnma", "property": "electric field gradients and quadrupole couplings", "method": {"name": "r²SCAN", "program": "dft", "known_error": "In our tests on 74 crystals, 83 quadrupole couplings of various elements lay typically 10% from the measured ones, and within 25% four times in five, though small ones can be far off."}, "notes": ["The gradients are for atoms at rest. Vzz is the tensor's principal value of largest size. A coupling is the size of eQVzz/h, for the isotope's tabulated quadrupole moment Q (Stone, IAEA, INDC(NDS)-0833, 2021). A site's number counts its element's sites in the structure's order."], "caution": "Some of these results are doubtful; see the notes after them.", "values": {"sites": {"Li": {"Vzz_1e21_V_per_m2": 0.06, "asymmetry": 0.29, "Vzz_axis": "at 85° to its shortest bond (to Ge)", "isotope": "7Li", "quadrupole_coupling_size_MHz": 0.06, "highest_NQR_line_MHz": 0.031}, "Sr": {"Vzz_1e21_V_per_m2": -2.42, "asymmetry": 0.18, "isotope": "87Sr", "quadrupole_coupling_size_MHz": 17.8, "highest_NQR_line_MHz": 2.97}, "Ge1": {"Vzz_1e21_V_per_m2": 5.67, "asymmetry": 0.64, "isotope": "73Ge", "quadrupole_coupling_size_MHz": 26.9, "highest_NQR_line_MHz": 4.33}, "Ge2": {"Vzz_1e21_V_per_m2": 4.39, "asymmetry": 0.58, "isotope": "73Ge", "quadrupole_coupling_size_MHz": 20.8, "highest_NQR_line_MHz": 3.37}}}, "structure": {"cell": {"a": 7.159, "b": 4.471, "c": 11.57}, "sites": [["Li", "4c", 0.1237, 0.25, 0.0607], ["Sr", "4c", 0.1368, 0.25, 0.356], ["Ge", "4c", 0.0362, 0.25, 0.8386], ["Ge", "4c", 0.1926, 0.25, 0.6453]], "relaxed_in": "r²SCAN", "starting_structure": "a calculated one from the Materials Project"}, "ground_state": {"method": "r²SCAN", "program": "dft", "energy_above_hull_meV_per_atom": 0, "magnetic_order": "none"}, "notes_on_the_results": {"notes": ["At Sr, Ge1 and Ge2, a coarser mesh of k-points may change the gradient by up to a quarter, or by 0.04 × 10²¹ V/m² where it is small."]}, "run_times": {"this_property": ["r²SCAN single point with electric field gradients, 2 runs (16 atoms): 11 s (240 k-points) and 24 s (480 k-points) on 16 vCPUs (AMD EPYC)."]}}